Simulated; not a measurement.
{"formula": "LaCu2", "space_group": "P6/mmm", "property": "relaxed structure and ground state", "method": {"name": "r²SCAN+D4", "program": "dft", "in_general": "The crystal is relaxed with density functional theory in a plane-wave PAW code, using r²SCAN+D4, with spin. That is r²SCAN, a meta-GGA functional, with the D4 correction for dispersion forces. DFT starts from a learned potential's guess (PET-MAD or PET-OMat) where that lies near the starting structure, and from the starting structure too where the guess goes far. A few collinear magnetic orders are tried wherever a moment survives, and the relaxation keeps the starting symmetry unless such an order lowers it. All this is at 0 K, for perfectly ordered crystals, without zero-point energy, spin–orbit coupling or a Hubbard U. D4 adds an attraction between pairs of atoms, whose strength goes by their elements, their numbers of neighbours and their estimated charges, and a term for triples. For many elements the pairs' strength can change abruptly with the number of neighbours, which put steps of up to 40 meV per atom in the energies of their measured crystals as we scaled the cells. Such steps turned up with Be, Na, Mg, K, Ca, Cr, Mn, Fe, Co, Ni, Rb, Sr, Tc, Ru, Pd, In, Sn, Cs, Ba, Eu, Re, Os, Tl and Pb, though seldom with some of them. Smaller ones, of up to about 7 meV per atom, also turned up with some of the other elements, most often Mo and W."}, "structure": {"cell": {"a": 4.287, "c": 3.836}, "sites": [["La", "1a", 0, 0, 0], ["Cu", "2d", "1/3", "2/3", 0.5]], "relaxed_in": "r²SCAN+D4", "starting_structure": "a measured one from the Crystallography Open Database", "before_relaxation": {"space_group": "P6/mmm", "cell": {"a": 4.345, "c": 3.819}, "sites": [["La", "1a", 0, 0, 0], ["Cu", "2d", "1/3", "2/3", 0.5]]}}, "values": {"volume_Å3_per_atom": 20.35, "density_g_per_cm3": 7.23, "formation_energy_eV_per_atom": -0.163, "band_gap_eV": 0.0, "magnetic_order": "none"}, "measured": ["Measured at an unlisted temperature: a = 4.345 Å and c = 3.819 Å (Cirafici and Palenzona, Journal of the Less-Common Metals 53, 199, 1977; COD 1524225). The relaxed volume is 2.2% smaller."], "notes_on_the_results": {"notes": ["Relaxed LaCu₂: space group P6/mmm, 3 atoms in the primitive cell, 20.35 Å³ per atom, 7.23 g/cm³", "Neighbours: La has 12 Cu at 3.13 Å and 2 La at 3.84 Å. Cu has 3 Cu at 2.48 Å and 6 La at 3.13 Å.", "Formation energy: −0.163 eV per atom, from double hcp La (space group P6_3/mmc) and fcc Cu (space group Fm-3m).", "Magnetism: no moments. No lower state came from starting with parallel or opposed spins.", "Band gap (r²SCAN+D4): none, so it is a metal. The density of states at the Fermi level, averaged over about 0.1 eV, is 0.57 per eV per atom."]}, "run_times": {"this_calculation": ["r²SCAN+D4 single point, 10 runs: from 4 s (3 atoms, 576 k-points, light settings) to 42 s (6 atoms, 384 k-points, spin-polarised, light settings) on 4 vCPUs (Intel Xeon), summing to 3.1 min.", "r²SCAN+D4 relaxation (3 atoms, 810 k-points, 5 steps): 33 s on 4 vCPUs (Intel Xeon).", "r²SCAN+D4 relaxation (3 atoms, 4,352 k-points, 5 steps): 9 s on 16 vCPUs (AMD EPYC).", "r²SCAN+D4 single point with band energies (3 atoms, 810 k-points, bands at 263 k-points): 13 s on 4 vCPUs (Intel Xeon).", "Together these used 18 vCPU-minutes."]}}